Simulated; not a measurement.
{"formula": "CaCuScTe3", "space_group": "P2_1/m", "property": "Bader charges", "method": {"name": "r²SCAN+rVV10, with Bader's analysis of the density", "program": "our DFT code", "known_error": "In our tests on over 100 crystals, our DFT code's and VASP's mean charges of an element differed by 0.01 e in the median, and by about 0.3 e at most, in perchlorates, where our DFT code's match a calculation with all the electrons."}, "notes": ["Sites are numbered by element in the order of the structure's list, and are given only where an element's atoms differ by 0.05 e or more.", "A Bader charge is not an oxidation state: in a salt it's usually smaller, and in an alloy it also counts how the atoms share the space.", "Our own script averages the atoms' charges, and gives any maximum of the density on a bond between two like atoms of a non-metal or metalloid to those atoms.", "The values leave out spin–orbit coupling.", "The remaining notes are on the crystal's structure and ground state.", "r²SCAN+rVV10 puts Cu's and Ag's filled d levels too high, so such a compound's gap is typically 0.6 to 1.1 eV too narrow, and can close.", "With spin–orbit coupling a gap in r²SCAN+rVV10 is usually too narrow, so it needn't be nearer the real one than the gap without."], "structure": {"cell": {"a": 8.273, "b": 4.133, "c": 9.711, "beta": 103.53}, "sites": [["Ca", "2e", 0.2006, 0.25, 0.2726], ["Cu", "2e", 0.0729, 0.25, 0.5797], ["Sc", "2e", 0.6774, 0.25, 0.1672], ["Te", "2e", 0.0851, 0.25, 0.8542], ["Te", "2e", 0.5767, 0.25, 0.851], ["Te", "2e", 0.7453, 0.25, 0.4716]], "relaxed_in": "r²SCAN+rVV10", "starting_structure": "a calculated one from the Alexandria database"}, "values": {"mean_charges_e": {"Ca": 1.47, "Cu": 0.13, "Sc": 1.69, "Te": -1.1}, "charges_of_unlike_sites_e": {"Te1": -1.13, "Te2": -1.25, "Te3": -0.91}, "mean_basin_volumes_Å3": {"Ca": 14.8, "Cu": 14.9, "Sc": 11.7, "Te": 40.0}}, "ground_state": {"method": "r²SCAN+rVV10", "program": "our DFT code", "energy_above_hull_meV_per_atom": 10, "magnetic_order": "none"}, "run_times": {"this_property": ["Our DFT code, r²SCAN+rVV10 single point with Bader charges (12 atoms, 120 k-points): 44 s on 16 vCPUs (AMD EPYC)."]}}